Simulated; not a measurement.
{"series": "cymene* (cymene is p-cymene, C10H14), on the clean faces of conductors", "what_changes": "the face", "about": "These values are gathered from the members' own records, and the series may have further members that aren't given here. A pair of members is compared in the methods that have both. The methods disagree on it if two put it in opposite orders, each by more than any stated margin, and it's otherwise too close to tell if one is within that margin. Signs are counted likewise. A percentage is null where the mean size is within the margin. Agreement between methods doesn't show that they're right.", "quantities": [{"quantity": "the energy of cymene(g) → cymene*, in eV", "methods_and_checks": ["Plane-wave PAW DFT. rev-vdW-DF2 made the structures and vibrations, from starts that learned potentials proposed, and r²SCAN+rVV10, optB88-vdW and RPBE are single points on those structures. optB88-vdW is close kin to rev-vdW-DF2, so their agreement shows little, and RPBE has no dispersion, so it binds large fragments too weakly. A star marks what is adsorbed. Each fragment is alone in its cell on a clean face, where a film that grows is crowded and rough. Energies are electronic, with no zero-point energy unless they say so. Against 9 binding energies of H, O and small molecules on Ru, Rh and Ir, derived from measurements, the mean absolute error was 0.33 eV (29% of the mean size) in rev-vdW-DF2, 0.49 (43%) in r²SCAN+rVV10, 0.33 (29%) in optB88-vdW and 0.29 (25%) in RPBE. In rev-vdW-DF2, all of them were too strong. RPBE's error is mostly that of NH₃ and two alkanes, which it binds too weakly or not at all. In rev-vdW-DF2, 7 differences between them of over 0.2 eV (0.61 on average) were 25% off, and 100% had the right sign. So rev-vdW-DF2 missed our pass mark (0.2 eV and 25%, with differences under 50% off and 85% right in sign). Trends between faces are barely tested. No measured case had a halogen, a precursor or a large ligand, or was on Mo or a compound."], "members": [{"member": "Ru(0001)", "rev-vdW-DF2": -2.75, "r²SCAN+rVV10": -3.25, "optB88-vdW": -2.52, "RPBE": -0.12}, {"member": "Ru(10-11)", "rev-vdW-DF2": -2.98, "r²SCAN+rVV10": -3.46, "optB88-vdW": -2.82, "RPBE": -0.57}, {"member": "Ru(10-15)", "rev-vdW-DF2": -2.9, "r²SCAN+rVV10": -3.42, "optB88-vdW": -2.76, "RPBE": -0.64}], "agreement": {"margin": 0.05, "all methods but RPBE": {"on_each_member's_sign": {"agree": 3, "disagree": 0}, "on_each_pair's_order": {"agree": 2, "disagree": 0, "too_close_to_tell": 1}}, "all methods": {"on_each_member's_sign": {"agree": 3, "disagree": 0}, "on_each_pair's_order": {"agree": 2, "disagree": 1}}, "r²SCAN+rVV10 against rev-vdW-DF2": {"on_each_member's_sign": {"agree": 3, "disagree": 0}, "on_each_pair's_order": {"agree": 2, "disagree": 0, "too_close_to_tell": 1}, "mean_difference": -0.5, "mean_absolute_difference_as_percent_of_the_mean_size": 17.4, "mean_absolute_difference_in_changes_between_members_as_percent_of_their_mean_size": 17.4}, "optB88-vdW against rev-vdW-DF2": {"on_each_member's_sign": {"agree": 3, "disagree": 0}, "on_each_pair's_order": {"agree": 3, "disagree": 0}, "mean_difference": 0.177, "mean_absolute_difference_as_percent_of_the_mean_size": 6.1, "mean_absolute_difference_in_changes_between_members_as_percent_of_their_mean_size": 39.1}, "RPBE against rev-vdW-DF2": {"on_each_member's_sign": {"agree": 3, "disagree": 0}, "on_each_pair's_order": {"agree": 2, "disagree": 1}, "mean_difference": 2.43, "mean_absolute_difference_as_percent_of_the_mean_size": 84.6, "mean_absolute_difference_in_changes_between_members_as_percent_of_their_mean_size": 160.9}}}]}